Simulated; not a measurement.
{"formula": "MgInAlS4", "space_group": "I-4", "property": "Seebeck coefficient against doping and temperature", "of": {"carriers": "holes"}, "method": {"name": "Boltzmann equation at a constant relaxation time, on HSE06's bands with spin–orbit coupling, as our own script fitted them to its levels and r²SCAN's", "program": "The DFT code and BoltzTraP2 26.3.1", "known_error": "In our only tests with gaps over 1 eV in r²SCAN, on three oxides and TiCoSb, whose gaps reach 2.2 eV, it fell short of all 14 measured coefficients, typically by a third."}, "notes": ["BoltzTraP2 interpolated the bands from 220 k-points that symmetry leaves distinct, and misses further points near the edges by about 1 meV.", "Each mass is that of one parabolic band with as many holes and the same conductivity or Seebeck coefficient.", "The values without an axis are for grains of all orientations side by side.", "While one sign of carrier conducts, the coefficient depends on how the relaxation time changes with energy, and not on its length. The second set of values has scattering in proportion to the density of states, which in doped crystals missed measurements by more, nearly always falling short, and sometimes had the wrong sign.", "Doping only moves the Fermi level in the static crystal's bands, which is crude at 10²¹ per cm³. Phonon drag and polarons are left out, and whether the crystal can be so doped or so heated isn't calculated.", "The remaining notes are on the crystal's structure and ground state.", "The gap in r²SCAN is typically 20 to 30% too narrow, by our tests."], "caution": "Some of these results are doubtful; see the notes after them.", "structure": {"cell": {"a": 5.716, "c": 10.312}, "sites": [["Mg", "2a", 0, 0, 0], ["In", "2b", 0, 0, 0.5], ["Al", "2c", 0, 0.5, 0.25], ["S", "8g", 0.2371, 0.2599, 0.1368]], "relaxed_in": "r²SCAN", "starting_structure": "a calculated one, made by putting other elements into a structure from the Materials Project or the Crystallography Open Database and relaxing it with the learned potential PET-OMat"}, "values": {"net_doping_per_cm3": [1e+18, 1e+19, 1e+20, 1e+21], "seebeck_coefficient_microvolt_per_K": {"300 K": [734, 536, 340, 159], "600 K": [808, 609, 411, 215], "900 K": [840, 642, 443, 245]}, "seebeck_coefficient_with_scattering_by_density_of_states_microvolt_per_K": {"300 K": [656, 458, 264, 100], "600 K": [782, 584, 387, 205], "900 K": [843, 644, 447, 255]}, "seebeck_coefficient_by_axis_microvolt_per_K": {"a": {"300 K": [736, 538, 342, 161], "600 K": [808, 609, 411, 215], "900 K": [840, 641, 443, 245]}, "c": {"300 K": [730, 532, 335, 154], "600 K": [807, 609, 411, 216], "900 K": [841, 643, 444, 247]}}, "conductivity_over_relaxation_time_1e18_per_ohm_m_s": {"300 K": [0.011, 0.11, 1.1, 9.6], "600 K": [0.0077, 0.077, 0.76, 7.1], "900 K": [0.0062, 0.062, 0.62, 5.9]}, "conductivity_over_relaxation_time_by_axis_1e18_per_ohm_m_s": {"a": {"300 K": [0.012, 0.12, 1.2, 11], "600 K": [0.0085, 0.085, 0.84, 7.8], "900 K": [0.0068, 0.068, 0.68, 6.4]}, "c": {"300 K": [0.0092, 0.092, 0.9, 7.7], "600 K": [0.0062, 0.062, 0.61, 5.7], "900 K": [0.005, 0.05, 0.5, 4.7]}}, "fermi_level_below_the_valence_band_top_eV": {"300 K": [-0.16, -0.1, -0.04, 0.04], "600 K": [-0.38, -0.26, -0.14, -0.01], "900 K": [-0.61, -0.43, -0.26, -0.07]}, "conductivity_mass_in_electron_masses": {"300 K": [2.5, 2.5, 2.6, 2.9], "600 K": [3.7, 3.7, 3.7, 4.0], "900 K": [4.5, 4.5, 4.6, 4.8]}, "seebeck_mass_in_electron_masses": {"300 K": [6.5, 6.5, 6.5, 6.6], "600 K": [5.7, 5.7, 5.7, 5.5], "900 K": [4.9, 4.9, 4.9, 4.7]}, "highest_power_factor_over_relaxation_time_1e10_W_per_m_K2_s": {"300 K": 24, "600 K": 33, "900 K": 35}, "doping_at_that_power_factor_per_cm3": {"300 K": 9e+20, "600 K": 1e+21, "900 K": 1e+21}, "seebeck_coefficient_at_that_power_factor_microvolt_per_K": {"300 K": 164, "600 K": 215, "900 K": 245}, "gap_of_these_bands_eV": 3.57}, "ground_state": {"method": "r²SCAN", "program": "dft", "energy_above_hull_meV_per_atom": 15, "magnetic_order": "none"}, "notes_on_the_results": {"notes": ["The bands are r²SCAN's, corrected by a fit to HSE06's own levels at 56 k-points. Near the edges the fit misses a point that is left out of it by about 2 meV, on average.", "The bands have a gap of 3.57 eV, against a gap of 2.99 eV in r²SCAN with spin–orbit coupling.", "Within 0.3 eV of their top, the valence bands have maxima at a point near k = (0.53, 0.06, 0) (4 valleys), at the zone-boundary point k = (0.5, 0.5, 0) (2 valleys, 0.02 eV lower), at Γ (one valley, 0.14 eV lower) and at Γ (one valley, 0.22 eV lower). Here k is in the reciprocal axes of the conventional cell. Valleys with a barrier of under 15 meV between them count as one.", "The highest power factor is sought among the dopings of 10¹⁷ to 10²¹ per cm³ that give the coefficient the carriers' own sign, and leave the Fermi level within 0.5 eV of the gap. At 600 and 900 K it is still rising at one of those limits."]}, "run_times": {"this_property": ["r²SCAN+SOC single point with band energies, 4 runs (7 atoms, 4×4×4 k-mesh): from 8 s (bands at 20 k-points) to 31 s (bands at 185 k-points) on 16 vCPUs (AMD EPYC), summing to 59 s.", "r²SCAN+SOC single point with band energies (7 atoms, 4×4×4 k-mesh, bands at 8 k-points): 14 s on 4 vCPUs (AMD EPYC).", "Gaussian-process model of a hybrid's correction to the bands, 3 runs: 2 to 3 s each on 4 vCPUs (Intel Xeon), summing to 8 s.", "HSE06+SOC single point with band energies, 2 runs (7 atoms, 32 k-points, light settings): 64 s (bands at 20 k-points) and 76 s (bands at 28 k-points) on 16 vCPUs (AMD EPYC).", "BoltzTraP2, band interpolation and Boltzmann transport (7 atoms, 14 bands, 220 irreducible k-points): 7 s on 4 vCPUs (Intel Xeon).", "BoltzTraP2, band interpolation and search for valleys (7 atoms, 14 bands, 220 irreducible k-points): 3 s on 4 vCPUs (Intel Xeon).", "Together these used 55 vCPU-minutes."]}}